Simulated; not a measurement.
{"fragment": "B", "formula": "B", "covered_by": "B*, 42 in the cell, or 24.0 a nm²", "face": "Mo(110)", "about": "Part of a network of reactions for the thermal atomic layer deposition of Mo on itself. The slab was cut from the crystal at rev-vdW-DF2's lattice (a = 3.149 Å), and is 6.7 Å thick, with its lowest 50% of atoms held. In rev-vdW-DF2's tests of this slab with Cl, CO and an adatom, a finer k-mesh than the energies' moved an energy of adsorption by up to 0.03 eV (1.5%), a wider cell (where the site was the same) by 0.02 eV (0.8%), and more held layers by 0.02 eV (0.9%), where the percentages are of those energies' mean size. ", "method": "Plane-wave PAW DFT in our DFT code. rev-vdW-DF2 made the structures and vibrations, from starts that learned potentials proposed, and r²SCAN+rVV10, optB88-vdW and RPBE are single points on those structures. optB88-vdW is close kin to rev-vdW-DF2, so their agreement shows little. RPBE has no dispersion, so it binds large fragments too weakly, to the slab and to each other. A star marks what is adsorbed. Energies are electronic, with no zero-point energy unless they say so. PET-MAD ran with D3 dispersion. The slab is Mo100, with its lowest 50 atoms held, in a cell of 1.75 nm² by 22.5 Å, with a dipole correction. Its k-mesh is 2×2 shifted for structures and 3×3 for energies, which are extrapolated from a Gaussian smearing of 0.2 eV. Each energy had a search for lower electronic states. rev-vdW-DF2's also tested for a magnet, and the other methods have spin only where it found one. In a bond or a structure the slab's atoms are marked (s) and the layer's (l), and z is from the slab's highest atom under the layer alone. Atoms count as bonded within 1.22 times the sum of their covalent radii plus 0.1 Å, and hollows of different stacking aren't told apart. Wavenumbers are with the slab held still, so by the reduced mass the stretch of a bond to one of its atoms is too low, by up to about half where that atom is much the lighter. The layer is held still too, so the stretch of a heavy atom's bond to one of its light atoms can be several times too low. The layer serves as the surface. Its atoms stay near their places in the lowest arrangement found in which all touch the slab, and none of the slab's moves by over about 1.8 Å. Each energy is taken against that layer alone. Whatever the equation names is added to the whole layer. Whether such a layer would form, or last at a process's temperature, isn't tested here.", "the_layer_alone_in_rev-vdW-DF2": {"copies_by_their_bonds": {"B to 3 Mo": 34, "B to 4 Mo": 5, "B to 1 Mo": 3}, "contacts_of_bonding_length_between_copies": {"B–B": 69}}, "known_errors": ["Against 9 binding energies of H, O and small molecules on Ru, Rh and Ir, derived from measurements, the mean absolute error was 0.33 eV (29% of the mean size) in rev-vdW-DF2, 0.49 (43%) in r²SCAN+rVV10, 0.33 (29%) in optB88-vdW and 0.29 (25%) in RPBE. In rev-vdW-DF2, all of them were too strong. RPBE's error is mostly that of NH₃ and two alkanes, which it binds too weakly or not at all. In rev-vdW-DF2, 7 differences between them of over 0.2 eV (0.61 on average) were 25% off, and 100% had the right sign. So rev-vdW-DF2 missed our pass mark (0.2 eV and 25%, with differences under 50% off and 85% right in sign). Trends between faces are barely tested. No measured case had a halogen, a precursor or a large ligand, or was on Mo or a compound.", "No measured case had B, Si, P, a bare cluster or a C–C scission, and the error in an energy of formation grows with each atom.", "That check is of clean faces. Among spectators only two values were checked, water's binding among O on Ru and CO's barrier to burning among O on Rh (with 0.44 of a layer, against the measured 0.5), and the mean absolute error was 0.18 eV (20% of the mean size) in rev-vdW-DF2, 0.33 (37%) in r²SCAN+rVV10, 0.18 (21%) in optB88-vdW and 0.27 (30%) in RPBE. These are too few for a pass.", "A lower arrangement may exist. A fragment that is no step's reactant has seldom had such a start.", "Of 161 random states and tops on covered faces, a search twice as long from another seed found one lower by over 0.1 eV for 29 (18%), by 1.12 eV at most, and only a higher one for 25. It found one for 1 of the 2 that had none.", "In 14 random cases with no spin in the narrower cells, VASP's r²SCAN+rVV10 gave the saddles' heights over their two ends within 0.008 eV of this program's on average (1.0% of their mean size), and 0.04 eV at worst."], "search": "The learned potential PET-MAD relaxed 32 starts. Another learned potential relaxed the lowest again, with more starts. DFT relaxed 4 of the proposed structures.", "reaction": "BH3(g) → B* + 1.5 H2(g)", "its_energy_eV": {"covered": {"rev-vdW-DF2": -2.02, "r²SCAN+rVV10": -2.16, "optB88-vdW": -1.86, "RPBE": -1.8, "range": "0.36 eV, 18% of their mean size (0.30 eV without RPBE)", "signs": "agree"}, "clean": {"rev-vdW-DF2": -0.97, "r²SCAN+rVV10": -1.07, "optB88-vdW": -0.84, "RPBE": -0.77}}, "rise_from_the_clean_face_eV": {"rev-vdW-DF2": -1.05, "r²SCAN+rVV10": -1.09, "optB88-vdW": -1.02, "RPBE": -1.03, "range": "0.07 eV, 7% of their mean size (0.07 eV without RPBE)", "signs": "agree"}, "in_rev-vdW-DF2": {"bonded": "B to 5 B and 1 Mo", "bonded_on_the_clean_face": "B to 4 Mo", "bonds_to_the_slab_Å": {"B1–B(l)": [1.63, 1.64, 1.69, 1.71, 1.82], "B1–Mo(s)": [2.56]}, "bader_charge_e": -0.35, "work_function_eV": {"the_layer_alone": 5.47, "with_it": 5.35}, "structure_Å": "B1 0.00 0.00 2.12; Mo(s) 0.01 -0.06 -0.44; B(l) -0.94 -1.23 1.17; B(l) 0.95 -1.16 1.46; B(l) -1.37 0.50 1.39; B(l) 1.49 0.55 1.49; B(l) 0.11 1.55 1.46"}, "notes": ["Some of the clean face's values are from a cell of another width."], "run_times": ["a search for a fragment's layers with the learned potential PET-MAD (142 atoms): 2,885 s on 16 vCPUs (AMD EPYC).", "anneals by molecular dynamics, and relaxations with a learned potential, and not DFT (142 atoms): 61 s on one shared H100.", "relaxations with a learned potential, and not DFT, 2 runs (142 to 143 atoms): 2 to 15 s each on one shared H100.", "rev-vdW-DF2 relaxation of a slab in our DFT code, 8 runs (142 to 143 atoms): 141 to 473 s each on 16 vCPUs (AMD EPYC, Intel Xeon).", "rev-vdW-DF2 single point on a slab in our DFT code, with a search for lower electronic states, 3 runs (142 to 143 atoms): 63 to 553 s each on 16 vCPUs (AMD EPYC).", "a search for a fragment's poses with the learned potential PET-MAD (143 atoms): 264 s on 16 vCPUs (Intel Xeon).", "r²SCAN+rVV10 single point on a slab in our DFT code, with a search for lower electronic states, 2 runs (142 to 143 atoms): 237 to 302 s each on 16 vCPUs (AMD EPYC).", "optB88-vdW single point on a slab in our DFT code, with a search for lower electronic states, 2 runs (142 to 143 atoms): 108 to 165 s each on 16 vCPUs (AMD EPYC, Intel Xeon).", "RPBE single point on a slab in our DFT code, with a search for lower electronic states, 2 runs (142 to 143 atoms): 81 to 93 s each on 16 vCPUs (AMD EPYC).", "rev-vdW-DF2 force constants of an adsorbate by finite differences in our DFT code (143 atoms): 234 s on 16 vCPUs (AMD EPYC)."]}